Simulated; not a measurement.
{"formula": "AgCuIn2S4", "space_group": "I-42m", "property": "refractive index and optical absorption", "method": {"name": "r²SCAN by independent particles, moved to HSE06's gap, without excitons, local fields, phonons or spin–orbit coupling", "program": "dft", "known_error": "In our tests on 54 crystals with direct gaps over 1.2 eV, it missed the refractive index measured below the gap by 3% on average, while Abbe numbers were about a quarter too high, and absorption near the edge was often only half the measured."}, "notes": ["The onsets share the error of HSE06's gap. In our tests on 80 compounds of Cu or Ag, HSE06 missed the measured gap by 0.35 eV on average, and was usually too narrow.", "The remaining notes are on the crystal's structure and ground state.", "r²SCAN puts Cu's and Ag's filled d levels too high, so such a compound's gap is typically 0.6 to 1.1 eV too narrow, and can close."], "caution": "Some of these results are doubtful; see the notes after them.", "structure": {"cell": {"a": 5.681, "c": 11.294}, "sites": [["Ag", "2a", 0, 0, 0], ["Cu", "2b", 0, 0, 0.5], ["In", "4d", 0, 0.5, 0.25], ["S", "8i", 0.2315, 0.2315, 0.3803]], "relaxed_in": "r²SCAN", "starting_structure": "a calculated one from the Alexandria database"}, "values": {"refractive_index_at_long_wavelengths": 2.65, "electronic_permittivity": 7.0, "refractive_index_at_589_nm": 2.69, "refractive_index_at_589_nm_by_polarisation": {"across c": 2.63, "along c": 2.82}, "birefringence_at_long_wavelengths": 0.068, "birefringence_at_589_nm": 0.194, "abbe_number": null, "onset_of_direct_absorption_at_1_per_μm_eV": 1.1, "onset_above_band_gap_eV": 0.02, "onset_of_direct_absorption_at_10_per_μm_eV": 2.52, "direct_absorption_at_589_nm_per_μm": 7.5, "efficiency_of_an_ideal_solar_cell_0.5_μm_thick_by_direct_absorption_percent": 31.7}, "ground_state": {"method": "r²SCAN", "program": "dft", "energy_above_hull_meV_per_atom": 6, "magnetic_order": "none"}, "notes_on_the_results": {"notes": ["Every transition is moved up by 0.77 eV, which makes the least direct gap 1.08 eV, as in HSE06. That is also its band gap.", "The transition across r²SCAN's least direct gap, at Γ, is allowed: its Kane energy 2|p|²/m is 2.26 eV, as a mean over polarisations (3.4 across c and 0.00 along c). That is summed over the 2 transitions within about 0.03 eV of the lowest.", "Some polarisation reaches 1 per μm at 1.09 eV, and at 1.28 eV all of them do, a spread of 0.19 eV. By axis, it is first reached at 1.09 eV across c and 1.28 eV along c.", "Up to 8 eV, the mean ε₂, smoothed, has peaks of 3.6 at 3.0 eV, 7.5 at 5.5 eV and 8.4 at 6.5 eV.", "Light of 589 nm lies above the direct gap, so the index there is the real part of a complex one, which we haven't tested and which can change fast with the wavelength. The mean index rises by 0.0848 from 656 to 486 nm, for an Abbe number of 20.0, which doesn't count, since the crystal absorbs at or near those wavelengths.", "Sunlight (AM1.5G) offers 44.5 mA/cm² above the band gap of 1.08 eV, of which a film 500 nm thick on a mirror, with no reflection at its front, absorbs 43.4. With only the radiative loss of a perfect absorber with that gap, a film's efficiency would be 31.7%. That is as uncertain as the absorption near the edge.", "The shift exceeds the gap that it corrects, so the strength of the absorption near the edge is uncertain."]}, "run_times": {"this_property": ["HSE06 single point (8 atoms, 75 k-points): 23 s on 16 vCPUs (AMD EPYC).", "r²SCAN single point with independent-particle optics, 2 runs (8 atoms, 200 k-points): 14 s (1 k-point for the optics, 11 empty bands) and 2.5 min (35 empty bands) on 4 vCPUs (AMD EPYC).", "Together these used 17 vCPU-minutes."]}}